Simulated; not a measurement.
{"formula": "RbLa9Ir4O24", "space_group": "I4/m", "property": "refractive index and optical absorption", "method": {"name": "r²SCAN by independent particles, moved to HSE06's gap, without excitons, local fields, phonons or spin–orbit coupling", "program": "dft", "known_error": "We have no test on magnets, and in our tests on 54 other crystals with direct gaps over 1.2 eV, it missed the refractive index measured below the gap by 3% on average."}, "notes": ["Spin–orbit coupling, which is left out, may change the gap and this spectrum.", "The onsets share the error of HSE06's gap. In our one test on a magnet of a 4d or 5d metal HSE06's gap was about 2 eV wider than the measured one, and in 44 magnetic insulators of 3d metals it missed by 0.7 eV on average.", "The remaining notes are on the crystal's structure and ground state.", "The ground state's band edges weren't searched for again with spin–orbit coupling, so its gap with that may be too wide. The ground state's two gaps alone don't show whether spin–orbit coupling has inverted the bands.", "The magnetic orders were compared without spin–orbit coupling, which is strong on Ir, and can change which is lowest.", "r²SCAN can choose the wrong magnetic order, or give one to a crystal that really has none."], "caution": "Some of these results are doubtful; see the notes after them.", "values": {"refractive_index_at_long_wavelengths": 2.46, "electronic_permittivity": 6.04, "refractive_index_at_589_nm": 2.2, "refractive_index_at_589_nm_by_polarisation": {"across c": 2.31, "along c": 1.99}, "birefringence_at_long_wavelengths": 0.138, "birefringence_at_589_nm": 0.317, "abbe_number": null, "onset_of_direct_absorption_at_1_per_μm_eV": 1.51, "onset_above_band_gap_eV": 0.16, "onset_of_direct_absorption_at_10_per_μm_eV": 1.59, "direct_absorption_at_589_nm_per_μm": 4.1, "efficiency_of_an_ideal_solar_cell_0.5_μm_thick_by_direct_absorption_percent": 26.9}, "structure": {"cell": {"a": 7.729, "c": 17.964}, "sites": [["Rb", "2a", 0, 0, 0], ["La", "2b", 0, 0, 0.5], ["La", "16i", 0.1824, 0.3161, 0.3552], ["Ir", "4c", 0, 0.5, 0], ["Ir", "4e", 0, 0, 0.2603], ["O", "4e", 0, 0, 0.1512], ["O", "4e", 0, 0, 0.3728], ["O", "8h", 0.2074, 0.633, 0], ["O", "16i", 0.0602, 0.7554, 0.2656], ["O", "16i", 0.0987, 0.3675, 0.0879]], "relaxed_in": "r²SCAN", "starting_structure": "a measured one from the Crystallography Open Database"}, "ground_state": {"method": "r²SCAN", "program": "dft", "energy_above_hull_meV_per_atom": 0, "magnetic_order": "antiferromagnetic"}, "notes_on_the_results": {"notes": ["Every transition is moved up by 1.19 eV, which makes the least direct gap 1.45 eV, as in HSE06. The band gap in HSE06 is 1.34 eV, and without phonons nothing is absorbed between the two.", "The transition across r²SCAN's least direct gap is forbidden or nearly so: its Kane energy 2|p|²/m is under 0.01 eV. The first transition at that point whose mean Kane energy is 1 eV or more lies 1.75 eV higher.", "The polarisations' onsets lie close together: their spread, from where one reaches 1 per μm to where all do, is 0.03 eV.", "Up to 8 eV, the mean ε₂, smoothed by 0.1 eV, has peaks of 5.2 at 1.7 eV, 2.2 at 2.4 eV, 2.8 at 3.9 eV and 5.5 at 7.0 eV.", "Light of 589 nm lies above the direct gap, so the index there is the real part of a complex one, which we haven't tested and which can change fast with the wavelength. The mean index rises by 0.1733 from 656 to 486 nm, for an Abbe number of 7.0, which doesn't count, since the crystal absorbs at or near those wavelengths.", "Sunlight (AM1.5G) offers 34.9 mA/cm² above the band gap of 1.34 eV, of which a film 500 nm thick on a mirror, with no reflection at its front, absorbs 28.1 by direct transitions. With only the radiative loss of a perfect absorber with that gap, a film's efficiency would be 26.9%. That is as uncertain as the absorption near the edge.", "The shift exceeds the gap that it corrects, so the strength of the absorption near the edge is uncertain. Where that absorption is strong, the index is uncertain too, even at long wavelengths. In a magnet one shift for all transitions is crude, and those within an ion's own shell, which colour many such crystals, are missing. Its magnetic order, with its orbitals, has less symmetry than the given structure, and so adds to any difference between polarisations. Domains, or warmth, would average that part out. If p, d or f levels of Ir form a band edge, spin–orbit coupling mixes them, which can brighten a weak or forbidden transition, though not one that parity forbids. r²SCAN misplaces the f levels of La, so the transitions from or to them are unreliable.", "HSE06 can hold up moments and open a false gap in a compound of a 4d or 5d metal that is really a metal, as many ruthenates and molybdates are.", "The remaining notes are on the crystal's structure and ground state.", "In its magnetic order, a distortion shifts atoms by up to 0.03 Å, which is averaged out in the structure that is given.", "Without a U, the gap in r²SCAN of a compound with moments on an open d shell can be several times too narrow.", "By the formula's charges, its Ir has four 5d electrons, and in an octahedron spin–orbit coupling usually leaves such an ion with no moment (J = 0). So the real crystal may well have no moments on Ir, and no order of them. In our tests K₂OsBr₆ and Ba₂YIrO₆ kept their moments even with the coupling, though both are really non-magnetic (Warzanowski et al., doi:10.1103/PhysRevB.108.125120, 2023; and Hammerath et al., arXiv:1707.06027, 2017)."]}, "run_times": {"this_property": ["HSE06 single point with band energies (76 atoms, 9 k-points, bands at 2 k-points, spin-polarised): 2.5 min on 32 vCPUs (AMD EPYC).", "r²SCAN single point with independent-particle optics (76 atoms, 64 k-points, 803 bands, k·p interpolation between the k-points, spin-polarised): 12 min on 16 vCPUs (AMD EPYC).", "r²SCAN single point with independent-particle optics (76 atoms, 64 k-points, 1 k-point for the optics, 342 empty bands, spin-polarised): 16 min on 16 vCPUs (AMD EPYC).", "Together these used 8.8 vCPU-hours."]}}